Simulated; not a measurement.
{"material": "amorphous SiO₂/largely crystalline HfO₂ with an oxide layer of 75% Dy and 25% Al", "family": "dipole layers between amorphous silica and largely crystalline hafnia", "design": {"dopant": "Dy", "codopant": "Al", "share": 25}, "added_cations_1e14_per_cm2": {"Al": 1.81, "Dy": 5.44}, "method": "Learned potentials made this structure. NEP89 quenched the two films, and PET-MAD relaxed them, and then, with every mass set to 25 u, melted the middle of the stack at 5000 K, held it at 3200 K for 4.5 ps, cooled it to 1400 K in 9 ps and then to 100 K, and relaxed it. r²SCAN in our DFT code at 500 eV (PAW, Γ point, dipole correction) then relaxed it for up to 12 steps, towards 0.12 eV/Å. Atoms tagged 0 stayed where the potentials put them, and those tagged 2 moved as one body. The undoped stacks' and crystalline oxides' values were calculated beforehand in our DFT code, with the same PAW files. A threshold shift is the vacuum step of a blank, which is the same stack with a layer of HfO₂, less this stack's. The learned potential is poor for open 4f shells, so it melted Y in place of Dy, and only the DFT relaxation tells the two apart. There Dy is trivalent, with its 4f electrons held in the core, so their levels are left out of the gap.", "check_against_measurements": "This method missed its check: for six elements, differences between mean shifts were 0.32 V off, where 0.25 was allowed and predicting no change gives 0.44. That supports a large change's direction, and not its size. The other quantities are unchecked. Measured with Al alone, in other stacks: +40 mV for each 10¹⁴/cm² (Suarez-Segovia et al., IEEE Electron Device Letters), and +0.12 V for 0.56 nm of its oxide (Zheng et al., IEEE Transactions on Electron Devices, 2022). Measured with Dy alone, in other stacks: about −0.25 V from a 1 nm cap, of which an unknown share reached the interface (Van Elshocht et al., Journal of Vacuum Science and Technology B 27, 209, 2009).", "limits": "There is no silicon channel, gate metal or fixed charge, and the layer was put at the interface by hand. The potentials have no explicit long-range electrostatics. PET-MAD's energies favour large dipoles more than r²SCAN's do, so it probably exaggerates differences between layers. The slab's free faces can set its gap. The melt's height is fixed by an assumed volume for each oxide, which the added thickness mostly repeats.", "note": "This is one small glass. Its step scatters from glass to glass by 0.6 to 1.2 V, depending on the layer, so only the mean of many is a prediction. A state's shares are as our DFT code divides it among the atoms, and another division would give other shares.", "caution": "Some of these results are doubtful; see the notes after them.", "zero_of_the_shifts": "The blank only adds HfO₂ to HfO₂, which should shift nothing, yet its vacuum step lies 0.26 ± 0.05 V from that of the stack with no layer, for an unknown cause. So the zero of these shifts is unsure by about that much, and those from the blank were mostly more negative than the measured ones.", "threshold_shift_of_all_cells_V": {"mean": -0.287, "standard_error": 0.082, "cells": 128, "mean_from_the_stack_with_no_layer": -0.023}, "r2SCAN": {"vacuum_step_hafnia_less_silica_eV": 0.482, "slab_gap_eV": 3.686, "highest_filled_state_shares": {"Si": 0.0, "O": 0.95, "Hf": 0.04, "Al": 0.0, "Dy": 0.0}, "lowest_empty_state_shares": {"Si": 0.28, "O": 0.71, "Hf": 0.0, "Al": 0.0, "Dy": 0.01}, "threshold_shift_V": -2.261, "largest_force_left_eV_per_angstrom": 0.054, "dopants": {"Al": {"effective_coordination_number": 4.15, "oxygen_bond_angstrom": 1.805, "share_of_its_oxygens_on_Si": 0.11, "share_of_its_oxygens_on_Hf": 0.78}, "Dy": {"effective_coordination_number": 5.44, "oxygen_bond_angstrom": 2.264, "share_of_its_oxygens_on_Si": 0.28, "share_of_its_oxygens_on_Hf": 0.76}}, "Si_O_Si_bridges": 43, "oxygens_on_one_Si": 9, "O_O_bonds": 0}, "structure_from_the_learned_potentials": {"cell_angstrom": [10.5, 10.5, 29.0], "elements": "Si O O Si O O O O O O O O O O Si O O O O Si O Si O Si O O O Si O O Si O Si Si O O O O O Si O O Si Si Si Si Si O O O O O O Si Si O O O Si Si Si Si O O O O O O Si Si O O O O O Hf O O Hf Hf O O O Hf Hf O Hf O Hf O O Hf O O O O O O O O O O Hf Hf O Hf O Hf Hf Hf O O Hf O O O O O O O O Hf O O O O O O Hf O O Hf O Hf Hf O Hf O Hf Hf Hf O O O Al O O O Dy O Dy Al Dy O Dy O Dy O Dy O O O O O", "tags": "01100000110010110111111101010010011001101110101111100110110000110000011012222112121222122211122222122121112111112111221112112121122211112221212211111111111111111111", "positions_angstrom": [[5.218, 5.362, 7.91], [2.018, 9.336, 13.966], [9.426, 3.053, 9.081], [4.324, 3.213, 6.021], [1.137, 1.319, 5.837], [6.629, 0.207, 6.039], [0.399, 10.289, 7.991], [4.559, 6.758, 7.351], [3.042, 4.023, 9.831], [6.904, 8.384, 16.624], [2.836, 3.386, 5.379], [2.194, 7.564, 6.567], [1.16, 8.655, 9.775], [7.838, 1.337, 8.157], [1.661, 3.45, 9.224], [8.496, 5.468, 9.767], [4.456, 1.588, 6.15], [9.164, 8.774, 9.87], [9.696, 5.039, 13.989], [7.155, 0.226, 11.54], [5.717, 5.482, 9.455], [4.793, 0.564, 9.707], [5.841, 10.292, 10.65], [5.753, 4.941, 12.849], [0.028, 6.51, 5.418], [7.913, 9.363, 12.09], [10.154, 7.907, 7.572], [2.722, 8.897, 10.024], [5.563, 3.87, 5.145], [4.366, 4.037, 7.444], [2.143, 1.317, 11.231], [4.326, 9.26, 6.198], [7.028, 4.199, 5.847], [9.629, 4.669, 8.95], [0.028, 9.218, 12.104], [3.38, 8.829, 8.563], [7.637, 2.713, 6.055], [6.001, 3.87, 14.002], [4.792, 2.151, 9.92], [1.472, 2.885, 6.116], [4.693, 4.353, 11.762], [9.202, 7.04, 12.118], [9.308, 6.544, 13.718], [0.607, 7.782, 6.249], [4.023, 3.263, 10.856], [0.201, 0.11, 6.37], [9.229, 8.525, 11.497], [6.997, 5.227, 11.821], [8.412, 2.546, 14.745], [6.625, 1.083, 12.753], [3.374, 8.181, 11.242], [1.792, 2.91, 7.707], [9.182, 0.542, 6.058], [7.048, 4.91, 10.251], [8.129, 2.184, 9.481], [9.522, 5.233, 7.468], [7.06, 3.308, 9.938], [1.305, 2.107, 10.111], [10.381, 8.952, 8.804], [7.81, 1.194, 6.555], [5.103, 0.162, 6.591], [3.623, 8.076, 7.138], [0.678, 4.733, 9.421], [8.23, 1.076, 10.656], [5.194, 0.178, 8.199], [0.514, 9.245, 5.534], [6.644, 5.122, 7.142], [0.252, 3.848, 5.642], [9.777, 5.136, 5.881], [0.704, 10.035, 13.322], [3.235, 2.283, 11.884], [8.309, 4.967, 5.159], [2.772, 6.722, 14.609], [5.45, 8.55, 22.03], [5.452, 5.831, 21.846], [1.954, 7.086, 23.428], [1.953, 5.832, 21.846], [9.218, 4.853, 18.272], [0.013, 8.711, 18.584], [5.448, 1.83, 23.419], [8.57, 7.74, 18.803], [3.699, 0.537, 23.784], [3.798, 9.914, 20.195], [7.2, 9.668, 22.316], [0.201, 4.423, 22.334], [1.948, 3.305, 22.037], [1.597, 7.911, 15.436], [7.197, 2.978, 23.853], [8.947, 1.83, 23.422], [8.95, 3.309, 22.041], [0.17, 1.968, 19.886], [5.332, 9.996, 15.982], [1.822, 2.041, 17.988], [7.199, 8.232, 23.85], [1.944, 0.582, 21.833], [8.954, 5.837, 21.852], [8.947, 0.583, 21.833], [1.952, 8.552, 22.03], [1.826, 4.711, 18.13], [0.198, 2.977, 23.855], [5.449, 0.58, 21.832], [7.32, 0.387, 15.639], [3.7, 4.42, 22.326], [1.905, 0.843, 19.677], [3.373, 7.085, 19.322], [5.258, 5.993, 19.658], [3.702, 8.234, 23.848], [1.873, 5.834, 19.743], [6.505, 1.993, 14.473], [0.222, 3.399, 18.315], [0.89, 7.575, 17.22], [3.691, 4.675, 20.166], [5.451, 7.084, 23.429], [10.1, 10.394, 14.444], [3.661, 8.812, 16.406], [3.674, 1.896, 19.855], [7.197, 0.536, 23.789], [3.704, 5.789, 23.801], [7.265, 9.934, 19.933], [7.846, 6.887, 14.363], [7.659, 4.673, 16.196], [3.701, 9.669, 22.312], [7.146, 5.12, 20.061], [0.214, 4.621, 20.252], [7.201, 5.789, 23.806], [0.347, 7.17, 19.898], [8.951, 8.555, 22.038], [0.094, 9.954, 20.23], [9.087, 6.048, 19.768], [5.451, 3.304, 22.034], [0.208, 5.79, 23.809], [1.947, 1.83, 23.42], [7.238, 2.043, 20.038], [5.532, 0.995, 19.657], [3.783, 8.833, 18.5], [4.84, 1.263, 15.303], [0.202, 9.671, 22.314], [0.196, 0.536, 23.789], [8.953, 7.087, 23.434], [8.905, 0.883, 19.67], [7.2, 4.423, 22.331], [1.906, 9.729, 18.413], [3.698, 2.978, 23.85], [0.205, 8.233, 23.848], [7.108, 8.772, 18.457], [5.698, 9.012, 14.265], [5.295, 6.264, 13.606], [1.276, 0.785, 12.424], [6.305, 6.22, 15.808], [5.441, 10.108, 18.063], [9.465, 1.235, 16.15], [9.1, 4.072, 15.319], [3.634, 3.318, 18.196], [5.73, 7.781, 19.008], [7.239, 3.673, 18.25], [10.265, 7.64, 14.486], [3.989, 7.98, 13.336], [10.385, 3.293, 16.271], [8.007, 9.037, 14.678], [9.262, 10.16, 17.88], [5.545, 2.303, 18.067], [5.354, 5.133, 17.848], [8.902, 2.198, 18.061], [3.133, 0.138, 10.293]]}, "structure_after_r2SCAN": {"cell_angstrom": [10.5, 10.5, 29.0], "elements": "Si O O Si O O O O O O O O O O Si O O O O Si O Si O Si O O O Si O O Si O Si Si O O O O O Si O O Si Si Si Si Si O O O O O O Si Si O O O Si Si Si Si O O O O O O Si Si O O O O O Hf O O Hf Hf O O O Hf Hf O Hf O Hf O O Hf O O O O O O O O O O Hf Hf O Hf O Hf Hf Hf O O Hf O O O O O O O O Hf O O O O O O Hf O O Hf O Hf Hf O Hf O Hf Hf Hf O O O Al O O O Dy O Dy Al Dy O Dy O Dy O Dy O O O O O", "tags": "01100000110010110111111101010010011001101110101111100110110000110000011012222112121222122211122222122121112111112111221112112121122211112221212211111111111111111111", "positions_angstrom": [[5.218, 5.362, 7.91], [1.961, 9.353, 13.915], [9.423, 3.059, 9.077], [4.324, 3.213, 6.021], [1.137, 1.319, 5.837], [6.629, 0.207, 6.039], [0.399, 10.289, 7.991], [4.559, 6.758, 7.351], [3.033, 4.03, 9.811], [6.802, 8.499, 16.601], [2.836, 3.386, 5.379], [2.194, 7.564, 6.567], [1.156, 8.644, 9.766], [7.838, 1.337, 8.157], [1.65, 3.456, 9.225], [8.492, 5.476, 9.761], [4.456, 1.588, 6.15], [9.146, 8.812, 9.847], [9.591, 5.111, 13.914], [7.115, 0.268, 11.535], [5.724, 5.506, 9.442], [4.771, 0.57, 9.701], [5.822, 10.3, 10.635], [5.706, 4.985, 12.814], [0.028, 6.51, 5.418], [7.871, 9.418, 12.089], [10.154, 7.907, 7.572], [2.716, 8.896, 10.025], [5.563, 3.87, 5.145], [4.366, 4.037, 7.444], [2.126, 1.336, 11.24], [4.326, 9.26, 6.198], [7.028, 4.199, 5.847], [9.626, 4.672, 8.955], [-0.024, 9.294, 12.067], [3.38, 8.829, 8.563], [7.637, 2.713, 6.055], [5.892, 3.913, 13.962], [4.774, 2.158, 9.891], [1.472, 2.885, 6.116], [4.676, 4.393, 11.698], [9.149, 7.1, 12.079], [9.246, 6.633, 13.69], [0.607, 7.782, 6.249], [4.011, 3.269, 10.839], [0.201, 0.11, 6.37], [9.178, 8.587, 11.484], [6.983, 5.234, 11.815], [8.346, 2.631, 14.661], [6.56, 1.168, 12.698], [3.367, 8.181, 11.238], [1.792, 2.91, 7.707], [9.182, 0.542, 6.058], [7.043, 4.921, 10.248], [8.122, 2.195, 9.479], [9.522, 5.233, 7.468], [7.047, 3.324, 9.909], [1.298, 2.117, 10.107], [10.381, 8.952, 8.804], [7.81, 1.194, 6.555], [5.103, 0.162, 6.591], [3.623, 8.076, 7.138], [0.677, 4.746, 9.405], [8.213, 1.093, 10.653], [5.194, 0.178, 8.199], [0.514, 9.245, 5.534], [6.644, 5.122, 7.142], [0.252, 3.848, 5.642], [9.777, 5.136, 5.881], [0.643, 10.077, 13.314], [3.24, 2.286, 11.872], [8.309, 4.967, 5.159], [2.792, 6.774, 14.692], [5.298, 8.807, 21.958], [5.299, 6.088, 21.774], [1.801, 7.342, 23.355], [1.8, 6.089, 21.774], [9.057, 5.07, 18.186], [-0.117, 8.917, 18.542], [5.296, 2.087, 23.347], [8.43, 7.961, 18.778], [3.546, 0.794, 23.712], [3.649, 10.153, 20.111], [7.047, 9.925, 22.244], [0.048, 4.68, 22.261], [1.795, 3.562, 21.965], [1.579, 7.982, 15.444], [7.044, 3.234, 23.781], [8.795, 2.087, 23.35], [8.798, 3.565, 21.968], [0.017, 2.202, 19.815], [5.236, 10.091, 15.924], [1.674, 2.253, 17.915], [7.047, 8.489, 23.777], [1.791, 0.838, 21.76], [8.802, 6.093, 21.78], [8.794, 0.84, 21.761], [1.8, 8.809, 21.957], [1.669, 4.933, 18.058], [0.045, 3.234, 23.783], [5.296, 0.836, 21.76], [7.235, 0.492, 15.596], [3.548, 4.677, 22.254], [1.757, 1.072, 19.604], [3.226, 7.299, 19.233], [5.113, 6.208, 19.595], [3.549, 8.49, 23.776], [1.723, 6.059, 19.672], [6.437, 2.058, 14.434], [0.072, 3.623, 18.251], [0.764, 7.755, 17.19], [3.541, 4.904, 20.076], [5.298, 7.341, 23.356], [10.049, 10.459, 14.434], [3.533, 8.956, 16.338], [3.527, 2.133, 19.779], [7.044, 0.792, 23.716], [3.551, 6.046, 23.728], [7.116, 10.163, 19.856], [7.79, 6.989, 14.34], [7.512, 4.758, 16.095], [3.549, 9.925, 22.24], [6.998, 5.331, 19.988], [0.063, 4.85, 20.169], [7.049, 6.046, 23.734], [0.198, 7.391, 19.842], [8.799, 8.812, 21.966], [-0.048, 10.191, 20.15], [8.937, 6.252, 19.702], [5.298, 3.561, 21.962], [0.056, 6.046, 23.737], [1.794, 2.087, 23.348], [7.085, 2.266, 19.947], [5.382, 1.213, 19.576], [3.637, 9.049, 18.452], [4.745, 1.316, 15.181], [0.05, 9.927, 22.242], [0.043, 0.792, 23.717], [8.801, 7.344, 23.362], [8.761, 1.103, 19.6], [7.047, 4.679, 22.259], [1.768, 9.949, 18.337], [3.546, 3.235, 23.777], [0.053, 8.49, 23.776], [6.966, 8.962, 18.428], [5.659, 9.053, 14.236], [5.251, 6.322, 13.538], [1.246, 0.824, 12.425], [6.179, 6.346, 15.768], [5.311, 10.293, 17.98], [9.408, 1.384, 16.115], [8.97, 4.175, 15.25], [3.48, 3.547, 18.135], [5.58, 8.007, 18.994], [7.089, 3.856, 18.197], [10.238, 7.7, 14.44], [3.948, 8.03, 13.346], [10.266, 3.457, 16.208], [7.962, 9.116, 14.726], [9.124, 10.348, 17.807], [5.384, 2.493, 17.968], [5.247, 5.355, 17.77], [8.76, 2.392, 17.975], [3.115, 0.141, 10.285]]}, "notes_on_the_results": {"known_limit": "Where our DFT code holds a lanthanide's 4f shell in the core, it uses pslibrary's PAW files with an added f projector. That projector was set by agreement with VASP, so a repeat in VASP isn't wholly independent. "}, "run_times": ["melt and quench of 2 cells with the learned potential PET-MAD, 64 runs (164 atoms): 2,226 to 5,604 s each on 4 vCPUs (AMD EPYC, Intel Xeon).", "r²SCAN relaxation in our DFT code, 128 runs (164 atoms): 126 to 999 s each on 16 vCPUs (AMD EPYC, Intel Xeon).", "HSE06 single point in our DFT code, 4 runs (164 atoms): 630 to 1,630 s each on 16 vCPUs (AMD EPYC, Intel Xeon)."]}